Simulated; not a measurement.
{"formula": "CuMnWO6", "space_group": "P4_2nm", "property": "magnetic ordering temperature, exchange couplings and magnons", "method": {"name": "r²SCAN linear response, with a classical Monte Carlo", "program": "The DFT code and UppASD 6.0.2"}, "notes": ["The spins are turned slightly, with all the electrons free to relax, and the energy is mapped on E = −Σ J e·e over pairs of unit vectors, so a positive J favours parallel spins.", "The magnons are from linear spin-wave theory without anisotropy.", "The response leaves out the U with which the crystal was relaxed.", "The Curie–Weiss temperature is much rougher than an ordering temperature, and can have the wrong sign where couplings compete.", "A coupling's neighbours are the number of such pairs that an atom of its first site has, on average.", "The values leave out spin–orbit coupling.", "The remaining notes are on the crystal's structure and ground state.", "In our tests on ten oxides and oxychlorides of divalent Cu, the gap in r²SCAN with a U missed measured ones by 0.4 eV on average, and was from 1.0 too narrow to 0.4 too wide.", "r²SCAN+U can choose the wrong magnetic order, or give one to a crystal that really has none.", "Where Cu is beyond divalent, the gap and the moments can be false: r²SCAN with a U gave both to LaCuO₃, whose films are paramagnetic metals (Wang et al., arXiv:2504.07369, 2025)."], "caution": "Some of these results are doubtful; see the notes after them.", "values": {"neel_temperature_K": 116, "mean_field_temperature_K": 175, "curie_weiss_temperature_K": -63, "model_keeps_the_order": true, "magnon_bandwidth_meV": 77, "fastest_magnon_speed_km_per_s": 11, "mean_spins_with_what_they_induce_μB": {"Cu": 0.97, "Mn": 2.92}, "chief_couplings": [{"pair": "Cu–Mn", "distance_Å": 2.87, "neighbours": 1, "spins": "parallel", "J_meV": 9.0}, {"pair": "Cu–Mn", "distance_Å": 3.59, "neighbours": 2, "spins": "opposed", "J_meV": -13.7}, {"pair": "Cu–Mn", "distance_Å": 3.59, "neighbours": 2, "spins": "parallel", "J_meV": -2.7}, {"pair": "Cu–Mn", "distance_Å": 5.44, "neighbours": 4, "spins": "opposed", "J_meV": -0.5}, {"pair": "Mn–Mn", "distance_Å": 4.62, "neighbours": 4, "spins": "opposed", "J_meV": -2.4}, {"pair": "Mn–Mn", "distance_Å": 5.45, "neighbours": 4, "spins": "parallel", "J_meV": 2.1}, {"pair": "Mn–Mn", "distance_Å": 5.45, "neighbours": 4, "spins": "opposed", "J_meV": -0.3}, {"pair": "Mn–Mn", "distance_Å": 6.53, "neighbours": 2, "spins": "parallel", "J_meV": 1.3}, {"pair": "Mn–Mn", "distance_Å": 6.53, "neighbours": 2, "spins": "parallel", "J_meV": 0.4}, {"pair": "Cu–Cu", "distance_Å": 5.45, "neighbours": 4, "spins": "parallel", "J_meV": 0.8}, {"pair": "Cu–Cu", "distance_Å": 5.45, "neighbours": 4, "spins": "opposed", "J_meV": 0.1}]}, "structure": {"cell": {"a": 4.615, "c": 8.72}, "sites": [["Cu", "2a", 0, 0, 0], ["Mn", "2a", 0, 0, 0.3292], ["W", "2a", 0, 0, 0.6666], ["O", "4c", 0.1815, 0.1815, 0.4949], ["O", "4c", 0.2016, 0.2016, 0.1711], ["O", "4c", 0.2076, 0.2076, 0.8193]], "relaxed_in": "r²SCAN+U (U = 3 eV on Cu, 1.7 eV on Mn and 3 eV on W)", "starting_structure": "a calculated one from the Alexandria database"}, "ground_state": {"method": "r²SCAN+U", "program": "dft", "energy_above_hull_meV_per_atom": 62, "magnetic_order": "antiferromagnetic"}, "notes_on_the_results": {"notes": ["In this calculation it is an insulator, with a gap of 0.46 eV. That is judged on a k-mesh, between whose points so narrow a gap may close.", "All of one atom's couplings add up to: Cu +34.2, Mn +53.3 meV. In such a sum each counts as positive where it favours this order. The model fades them out between 7 and 14 Å, and each sum is of the faded ones, though the chief couplings are given whole. In the model, parallel spins lie 35 meV per spin above this order, with the structure held.", "In the model this order is stable against every small turn, so no spiral, canting or other order lies lower.", "The response is on a k-mesh of 75 points, with a smearing of 0.05 eV.", "With the same couplings, quantum spins that all had one S would have mean-field and Curie–Weiss temperatures (S + 1)/S times as large as these classical ones. But the model's moments differ in size, and if the real spins do too, no such factor holds.", "For Cr, Mn, Fe and Ni, r²SCAN's couplings are usually too strong (judging by Alaei et al., arXiv:2504.15764). Classical spins order too low, which partly hides that in the temperature.", "On Cu, r²SCAN's magnons are probably too high, as Sr₂CuO₂Cl₂'s are by nearly half."]}, "run_times": {"this_property": ["r²SCAN single point (36 atoms, 36 k-points, spin-polarised, light settings): 81 s on 4 vCPUs (AMD EPYC).", "r²SCAN single point with exchange couplings (36 atoms, 75 k-points, spin-polarised): 15 min on 16 vCPUs (Intel Xeon).", "UppASD, classical Heisenberg Monte Carlo temperature scan with the model's ground state and spin waves (8 spins and 996 couplings per cell, supercells of some thousands of spins): 3.1 min on 2 vCPUs (AMD EPYC).", "Together these used 4.3 vCPU-hours."]}}